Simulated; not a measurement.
{"formula": "SrAg2Si2", "space_group": "I4/mmm", "property": "plasma frequency and Fermi velocity", "method": {"name": "r²SCAN", "program": "The DFT code and BoltzTraP2 26.3.1", "known_error": "In our tests on 28 metals, its plasma frequencies missed the measured ones by 13% in the median and were mostly too high, most of all in the magnets Fe and FeSn, at 1.7 and 2.6 times the measured."}, "notes": ["BoltzTraP2 interpolated the bands from 180 irreducible k-points. The sums over the Fermi surface are at 300 K, without spin–orbit coupling. The plasma frequency is Drude's, unscreened. All electrons are taken to have one mean free path λ, which isn't calculated. Correlations that make electrons heavier are left out."], "structure": {"cell": {"a": 4.386, "c": 10.506}, "sites": [["Sr", "2a", 0, 0, 0], ["Ag", "4d", 0, 0.5, 0.25], ["Si", "4e", 0, 0, 0.3891]], "relaxed_in": "r²SCAN", "starting_structure": "a measured one from the Crystallography Open Database"}, "values": {"plasma_frequency_eV": 5.39, "rms_fermi_velocity_1e5_m_per_s": 9.05, "resistivity_times_mean_free_path_1e-16_ohm_m2": 15.5, "lowest_plasma_frequency_eV": 5.04, "highest_plasma_frequency_eV": 6.03, "resistivity_times_mean_free_path_along_best_axis_1e-16_ohm_m2": 12.6, "resistivity_times_mean_free_path_along_worst_axis_1e-16_ohm_m2": 17.5}, "ground_state": {"method": "r²SCAN", "program": "dft", "energy_above_hull_meV_per_atom": 9, "magnetic_order": "none"}, "notes_on_the_results": {"notes": ["The plasma frequency is 5.04 eV in the ab plane and 6.03 along c, with a root mean square of 5.39.", "The resistivity times λ is 17.5 × 10⁻¹⁶ Ω m² in the ab plane and 12.6 along c, with a harmonic mean of 15.5."]}, "run_times": {"this_property": ["r²SCAN single point with band energies, 3 runs (5 atoms, 512 k-points): from 9 s (bands at 89 k-points) to 16 s (bands at 320 k-points) on 4 vCPUs (AMD EPYC), summing to 36 s.", "BoltzTraP2, band interpolation and Boltzmann transport, 2 runs (5 atoms, 3 bands): 8 s (89 irreducible k-points) and 8 s (180 irreducible k-points) on 4 vCPUs (AMD EPYC).", "Together these used 3.5 vCPU-minutes."]}}